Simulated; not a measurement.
{"formula": "RbKSb2S4", "space_group": "C2", "property": "band gap", "method": {"name": "HSE06, without phonons or spin–orbit coupling, but for the values that name the coupling", "program": "dft", "known_error": "In our tests on 150 semiconductors to which it gave 1 to 4 eV, HSE06 missed the measured gap by 0.3 eV on average, and was up to about 1 eV too narrow in ionic ones."}, "notes": ["HSE06's band edges were sought on its k-mesh, at points where the ground state's bands lie at or near their edges, and where its own levels pointed to a narrower gap. So a place that symmetry doesn't fix is usually taken from those bands, and is only rough.", "The change that spin–orbit coupling makes to the gap is from HSE06 made self-consistent with it.", "In our tests on 16 gaps under 4 eV, HSE06 with the coupling was 0.2 eV narrower than measured on average, and it can be 1 eV narrower in an ionic crystal.", "Coordinates of k are in the reciprocal axes of the conventional cell."], "values": {"band_gap_eV": 2.33, "gap_type": "indirect", "valence_top_at": "zone-boundary point k = (0, 1, 0)", "conduction_bottom_at": "near k = (1.04, 0, −0.28)", "least_direct_gap_eV": 2.4, "least_direct_gap_at": "zone-boundary point k = (0, 1, 0)", "band_gap_with_spin_orbit_eV": 2.26, "gap_type_with_spin_orbit": "direct, or nearly so", "least_direct_gap_with_spin_orbit_eV": 2.26}, "structure": {"cell": {"a": 8.987, "b": 9.176, "c": 6.865, "beta": 121.41}, "sites": [["Rb", "2a", 0, 0, 0], ["K", "2b", 0, 0.7151, 0.5], ["Sb", "2a", 0, 0.4516, 0], ["Sb", "2b", 0, 0.2652, 0.5], ["S", "4c", 0.1989, 0.4299, 0.4675], ["S", "4c", 0.2003, 0.2869, 0.9709]], "relaxed_in": "r²SCAN+rVV10", "starting_structure": "a calculated one from the Open Quantum Materials Database"}, "ground_state": {"method": "r²SCAN+rVV10", "program": "dft", "energy_above_hull_meV_per_atom": 12, "band_gap_eV": 1.8, "band_gap_with_spin_orbit_eV": 1.76, "magnetic_order": "none"}, "notes_on_the_results": {"notes": ["At their nearest, the two edges' k-points lie 0.29 Å⁻¹ apart."]}, "run_times": {"this_property": ["HSE06 single point with band energies, 2 runs (8 atoms): 8 s (16 k-points, bands at 2 k-points) and 11 s (36 k-points, bands at 4 k-points) on 16 vCPUs (AMD EPYC).", "HSE06+SOC single point with band energies (8 atoms, 16 k-points, bands at 2 k-points): 45 s on 16 vCPUs (AMD EPYC).", "Together these used 17 vCPU-minutes."]}}